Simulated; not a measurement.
{"formula": "Co2Ga2Ge", "space_group": "P-3m1", "property": "vacancy", "of": {"defect": "Ge vacancy", "ends_as": "Co on Ge's site beside a vacancy of Co", "charge": 0}, "method": {"name": "r²SCAN supercell, relaxed in a fixed cell", "program": "dft", "known_error": "In 25 pure metals the vacancy's energy was 0.3 eV from the measured one on average and up to 1.1 eV off; no alloy or metallic compound was checked, and of magnetic compounds only two oxides, whose O vacancies were 0.3 and 0.9 eV too high."}, "notes": ["It is in a supercell of 60 atoms that repeats every 9.3 Å.", "In the compound the chemical potential of Ge is at most its element's, and wherever it is lower, the vacancy costs less by as much.", "The remaining notes are on the crystal's structure and ground state.", "r²SCAN puts the magnetic metals Cr, Fe and Co too low in energy beside many of their compounds, so one that has been made can seem unstable, most of all where that element is among its competing phases."], "caution": "Some of these results are doubtful; see the notes after them.", "structure": {"cell": {"a": 3.952, "c": 4.909}, "sites": [["Co", "2d", "1/3", "2/3", 0.137], ["Ga", "2d", "1/3", "2/3", 0.6334], ["Ge", "1a", 0, 0, 0]], "relaxed_in": "r²SCAN", "starting_structure": "a calculated one from the Alexandria database"}, "values": {"formation_energy_with_its_atom_put_in_its_element_eV": 1.21, "the_same_with_no_atom_moved_eV": 2.2, "element_as": "Ge (space group Fd-3m)", "change_of_net_moment_muB": null}, "ground_state": {"method": "r²SCAN", "program": "dft", "energy_above_hull_meV_per_atom": 16, "magnetic_order": "none"}, "notes_on_the_results": {"notes": ["Relaxing moves the nearest atoms: 6 Co by between 2.32 Å inwards and 0.03 Å outwards. One Co atom moves into the empty site and leaves its own, so the defect is an antisite beside a vacancy of Co. The distances that shorten by 0.4 Å or more, to under 3.6 Å, are 1 Co–Co from 4.76 to 2.39 Å, 2 Co–Co from 3.95 to 2.44 Å and 3 Co–Ga from 4.67 to 2.84 Å.", "A learned potential (PET-OMat) gave DFT its first guess. It also pushed the atoms around this vacancy to look for other minima, and the lowest that it reached in that way led DFT to the form that counts. Such a search can miss a still lower one. Also relaxed: the same site from its first guess, 0.70 eV higher (its largest move is Co's 0.13 Å). That comparison is only on the relaxation's coarser k-points.", "It came out with a moment of 6.0 μB, which isn't settled, since r²SCAN gives false moments to some non-magnetic metals."]}, "run_times": {"this_property": ["The learned potential PET-OMat, relaxations of a supercell with a vacancy (59 atoms, 1 defect position): 55 s on 16 vCPUs (AMD EPYC).", "r²SCAN relaxation in a fixed cell, 5 runs (3×3×3 k-mesh): from 24 s (59 atoms, 4 steps) to 4.9 min (59 atoms, spin-polarised, 5 steps) on 16 vCPUs (AMD EPYC), summing to 10 min.", "r²SCAN single point, 7 runs (59 atoms, spin-polarised): from 42 s (3×3×3 k-mesh) to 22 min (196 k-points) on 16 vCPUs (AMD EPYC), summing to 41 min.", "r²SCAN single point, 2 runs (5 atoms): 6 s (324 k-points) and 18 s (2,352 k-points) on 4 vCPUs (AMD EPYC).", "Together these used 14 vCPU-hours.", "Its runs, timed or not, include those on the perfect crystal, but not any shared ones behind its element's energy."]}}